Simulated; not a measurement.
{"formula": "Pd3Si0.5P0.5", "space_group": "Pnma", "property": "random alloy", "of": {"alloy": "Pd3Si1-xPx", "x": 0.5}, "method": {"name": "r²SCAN on a special quasirandom cell of 64 atoms, at 0 K and without the entropy of mixing", "program": "The DFT code, and icet 4.0 for the arrangement", "known_error": "We have no test on such alloys, and in our tests on eight alloys of two metals, the mixing energy missed the measured or fitted one by 17 meV per atom on average, and by 48 in Cu–Au."}, "notes": ["Neither end member was found to have moments, and the cell was calculated without spin.", "The distances are means over each shared site's 8 nearest atoms."], "structure": {"cell": {"a": 5.917, "b": 7.518, "c": 5.249}, "sites": [["Pd", "4c", 0.0151, 0.25, 0.1158], ["Pd", "8d", 0.175, 0.0593, 0.6686], [{"Si": 0.5, "P": 0.5}, "4c", 0.3856, 0.25, 0.9636]], "relaxed_in": "r²SCAN", "starting_structure": "one between the relaxed Pd3Si and Pd3P, both begun in the structure of Pd3Si, which is a calculated one from the Materials Project"}, "values": {"mixing_energy_meV_per_atom": -1.2, "interaction_parameter_eV_per_shared_site": -0.02, "formation_energy_eV_per_atom": -0.56, "density_g_per_cm3": 9.92, "volume_Å3_per_atom": 14.59, "volume_above_vegards_law_percent": 0.1, "mean_nearest_neighbour_distances_Å": {"Pd–Si": 2.44, "Pd–P": 2.42}}, "ground_state": {"method": "r²SCAN", "program": "dft", "energy_above_hull_meV_per_atom": 0}, "notes_on_the_results": {"notes": ["The mixing energy takes the end members on the cell's own k-points, and would be −1.1 meV per atom with them on their usual meshes. In our tests on small cells of metals, the k-points left errors of up to 4 meV per atom in the mixing energy.", "The structure is the supercell's average, in Pd3Si's symmetry, and the atoms lie up to 0.07 Å from its sites. A learned potential took the relaxation's first steps, and DFT finished it.", "The formation energy is relative to fcc Pd (ferromagnetic in r²SCAN, unlike the real metal; the moments lower that metal by about 10 meV per Pd atom), black P (measured enthalpies usually start from red P or else from white P, which lies higher) and diamond Si."]}, "run_times": {"this_property": ["r²SCAN single point, 3 runs (16 atoms): from 14 s (144 k-points, light settings) to 21 s (54 k-points, spin-polarised) on 4 vCPUs (AMD EPYC), summing to 54 s.", "r²SCAN single point, 3 runs (16 atoms): from 10 s to 10 s (both of those: 144 k-points, spin-polarised, light settings) on 16 vCPUs (AMD EPYC), summing to 30 s.", "r²SCAN relaxation, 3 runs (16 atoms): from 7 s (180 k-points, 2 steps) to 17 s (180 k-points, 7 steps) on 16 vCPUs (AMD EPYC), summing to 33 s.", "r²SCAN single point with band energies (16 atoms, 200 k-points, bands at 180 k-points): 17 s on 16 vCPUs (Intel Xeon).", "The learned potential PET-MAD, first guess at the structure, which DFT may not use (16 atoms): 10 s on 4 vCPUs (AMD EPYC).", "r²SCAN single point, 3 runs (16 atoms): from 23 s (144 k-points, light settings) to 37 s (54 k-points, spin-polarised) on 4 vCPUs (Intel Xeon), summing to 96 s.", "r²SCAN single point, 6 runs: from 8 s (16 atoms, 420 k-points) to 4.7 min (64 atoms, 120 k-points) on 16 vCPUs, summing to 6.5 min.", "r²SCAN relaxation, 4 runs: from 14 s (16 atoms, 72 k-points, 6 steps) to 6.2 min (64 atoms, 60 k-points, 6 steps) on 16 vCPUs (Intel Xeon), summing to 7.5 min.", "r²SCAN single point with band energies (16 atoms, 200 k-points, bands at 180 k-points): 25 s on 16 vCPUs (Intel Xeon).", "The learned potential PET-MAD, relaxations of the shaken end members, with the choice of their supercell (64 atoms): 56 s on 4 vCPUs (AMD EPYC).", "icet and the learned potential PET-MAD, search for a special quasirandom structure, and its relaxation to start DFT from (64 atoms): 53 s on 4 vCPUs (AMD EPYC).", "Together these used 4.5 vCPU-hours.", "Its runs, timed or not, include those on its pure end members."]}}